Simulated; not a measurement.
{"formula": "LiAgNp2O2Te2", "space_group": "P-4m2", "property": "relaxed structure and formation energy", "method": {"name": "r²SCAN", "program": "dft", "known_error": "On compounds of Pa to Cm in our tests, with or without rVV10, it missed over 50 measured formation enthalpies by 0.07 to 0.08 eV per atom and 147 volumes by 2.2% on average. Its competing phases and elements may have used any of our builds."}, "notes": ["A learned potential took the relaxation's first steps, and DFT finished it. No distortion of lower symmetry was looked for, except any that an order of spins or orbitals brings, so the crystal may be unstable against one.", "The values with spin–orbit coupling rest on a further run, with no atom moved and the spins started along c. All the others leave it out. With Pa to Cm we haven't tested the coupling's effect on the formation energy against measurement, and it can differ much between functionals and between programs.", "In our tests the cohesive energies of 22 transition metals missed by 0.4 eV per atom on average, and a compound carries its elements' errors in proportion.", "In our tests the cohesive energies of Th to Cm missed by up to 1 eV per atom.", "A label such as O1 counts that element's sites, in the structure's order.", "Our list of phases has no other structure of this formula, so none was compared.", "A partly filled 5f shell has several states in r²SCAN, and a calculation can end in one that is up to 0.1 eV per atom above the lowest, with another gap and another ranking of the magnetic orders.", "The moments on neptunium are the spins alone, without the orbital moment, which opposes the spin and is usually as large or larger. The real moments on neptunium, and their order, may be quite different, or they may vanish.", "Neptunium has no stable isotope, so this crystal is radioactive.", "With spin–orbit coupling a gap in r²SCAN is usually too narrow, so it needn't be nearer the real one than the gap without.", "r²SCAN can choose the wrong magnetic order, or give one to a crystal that really has none."], "caution": "Some of these results are doubtful; see the notes after them.", "structure": {"cell": {"a": 4.138, "c": 9.802}, "sites": [["Li", "1a", 0, 0, 0], ["Ag", "1b", 0.5, 0.5, 0], ["Np", "2g", 0, 0.5, 0.3803], ["O", "1c", 0.5, 0.5, 0.5], ["O", "1d", 0, 0, 0.5], ["Te", "2g", 0, 0.5, 0.8046]], "relaxed_in": "r²SCAN", "before_relaxation": {"source": "a calculated one from the Open Quantum Materials Database", "space_group": "P-4m2", "cell": {"a": 4.176, "c": 9.782}, "sites": [["Li", "1a", 0, 0, 0], ["Ag", "1b", 0.5, 0.5, 0], ["Np", "2g", 0, 0.5, 0.3791], ["O", "1c", 0.5, 0.5, 0.5], ["O", "1d", 0, 0, 0.5], ["Te", "2g", 0, 0.5, 0.8058]]}}, "values": {"formation_energy_eV_per_atom": -2.065, "energy_above_hull_meV_per_atom": 13, "cohesive_energy_eV_per_atom": 4.99, "band_gap_eV": 1.34, "gap_is_direct": false, "least_direct_gap_eV": 1.42, "density_g_per_cm3": 8.67, "volume_Å3_per_atom": 20.98, "magnetic_order": "antiferromagnetic", "kind_of_order_is_decided_in_this_method": true, "net_moment_μB_per_formula_unit": 0.0, "formation_energy_with_spin_orbit_eV_per_atom": -2.011, "band_gap_with_spin_orbit_eV": 1.12, "dimensions_of_bonding": 3, "is_polar": false, "nearest_neighbours_Å": {"Np–O": 2.38, "Ag–Te": 2.82, "Li–Te": 2.82}, "neighbours": {"Li": "4 Te at 2.82 Å and 4 Ag at 2.93 Å [LiTe₄ tetrahedron, angles 94 to 117°]", "Ag": "4 Te at 2.82 Å and 4 Li at 2.93 Å [AgTe₄ tetrahedron, angles 94 to 117°]", "Np": "4 O at 2.38 Å and 4 Te at 3.44 Å [NpO₄Te₄ square antiprism; 1 more Te at 4.16 Å]", "O1": "4 Np at 2.38 Å", "O2": "4 Np at 2.38 Å", "Te": "2 Li at 2.82 Å, 2 Ag at 2.82 Å and 4 Np at 3.44 Å"}, "shortest_distances_of_other_pairs_Å": {"Np–Np": 3.75}, "lowest_mixture_of_other_formulas": [{"formula": "Np2O2Te", "space_group": "I4/mmm", "share_of_atoms": 0.625, "formation_energy_eV_per_atom": -2.935, "structure_is_by_analogy": true}, {"formula": "Ag2Te", "space_group": "P2_1/c", "share_of_atoms": 0.188, "formation_energy_eV_per_atom": -0.103, "structure_is_from": "our own calculations"}, {"formula": "Li2Te", "space_group": "Fm-3m", "share_of_atoms": 0.188, "formation_energy_eV_per_atom": -1.196, "structure_is_from": "the Materials Project"}], "energy_above_that_mixture_meV_per_atom": 13}, "notes_on_the_results": {"notes": ["The hull is built from a list of measured and predicted phases of these elements, in the same method. Most of those were relaxed by a learned potential and then loosely by DFT, which in a few left the potential's cell as it was. Where a further search of such a phase's structure and magnetic order ended lower and lowers the hull, that result counts.", "Through its 4 Te, Li shares edges with 4 Ag and 4 Np, and corners with 4 Li (Li–Te–Li 94°) and 8 Np. Through its 4 Te, Ag shares edges with 4 Li and 4 Np, and corners with 4 Ag (Ag–Te–Ag 94°) and 8 Np. Through its 4 O and 4 Te, Np shares faces with 4 Np, edges with 2 Li, 2 Ag and 4 Np, and corners with 4 Li, 4 Ag and 4 Np.", "The formation energy is relative to bcc Li, fcc Ag, α-Np, O₂ molecules and trigonal Te.", "Its gap is called direct or indirect in the zone of the magnetic cell, which is 4 times as large as the crystal's primitive cell and folds its bands. r²SCAN puts the filled 5f levels of neptunium too high and the empty ones too low, so the real gap may be much wider than r²SCAN's.", "Its band edges weren't searched for again with spin–orbit coupling, so its gap with that may be too wide."]}, "run_times": {"relaxation_and_ground_state": ["The learned potential PET-OMat, first guess at the structure, which DFT may not use (8 atoms): 7 s on 4 vCPUs (AMD EPYC).", "r²SCAN single point, 10 runs (spin-polarised): from 60 s (8 atoms, 100 k-points, light settings) to 4.1 min (8 atoms, 256 k-points) on 4 vCPUs (Intel Xeon), summing to 22 min.", "r²SCAN single point, 5 runs (32 atoms, spin-polarised): from 86 s (32 k-points, light settings) to 16 min (64 k-points) on 16 vCPUs (Intel Xeon), summing to 24 min.", "r²SCAN relaxation, 2 runs (spin-polarised): 48 s (8 atoms, 147 k-points, 7 steps) and 6.2 min (32 atoms, 16 k-points, 5 steps) on 16 vCPUs.", "r²SCAN relaxation (8 atoms, 64 k-points, spin-polarised, 5 steps): 2.2 min on 4 vCPUs (Intel Xeon).", "r²SCAN single point with band energies, 5 runs (32 atoms, spin-polarised): from 3.6 min (64 k-points, bands at 24 k-points) to 16 min (64 k-points, bands at 59 k-points) on 16 vCPUs, summing to 45 min.", "r²SCAN+SOC single point with band energies (32 atoms, 12 k-points, bands at 13 k-points): 12 min on 16 vCPUs (AMD EPYC).", "Together these used 25 vCPU-hours."]}}